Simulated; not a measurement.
{"formula": "ScVO3", "space_group": "Pnma", "property": "shifts of the vibrations at Γ with pressure", "method": {"name": "harmonic modes at Γ, from force constants by displacements in r²SCAN+U, in cells with 2% less and more volume, with the shape and atoms relaxed, in the same magnetic order", "program": "The DFT code, with our own scripts for the modes and their slopes", "known_error": "We haven't tested a magnet's slopes against measurement, but in 14 insulators without moments, half of 62 measured slopes, all under 10 cm⁻¹ per GPa, were met within 0.4."}, "notes": ["A Grüneisen parameter is −d ln ν/d ln V, and a slope is that times the frequency over the bulk modulus, both at zero pressure and 0 K.", "In our tests, two codes' Grüneisen parameters differed by up to 0.15 for lines above 170 cm⁻¹, and mostly by up to 0.4 for those from 90 to 150, and none under 90 was compared. For a line near 90 cm⁻¹ that pressure softens fast, they were −5.9 and −4.4.", "Polar modes are taken at their transverse frequencies.", "The remaining notes are on the crystal's structure and ground state.", "In our tests on oxides, the gap in r²SCAN with a U missed measured ones by 0.5 eV on average, and was about as often too wide as too narrow.", "r²SCAN+U can choose the wrong magnetic order, or give one to a crystal that really has none."], "caution": "Some of these results are doubtful; see the notes after them.", "values": {"highest_mode_slope_cm-1_per_GPa": 2.3, "highest_mode_gruneisen_parameter": 0.65, "least_gruneisen_parameter_of_modes_from_50_cm-1": null, "modes": [{"frequency_cm-1": 111, "symmetry": "Au", "allowed_in": "neither Raman nor infrared", "gruneisen_parameter": -2.7, "slope_cm-1_per_GPa": -1.6, "kinetic_energy_and_motion": "O 51%, V 28%, Sc 21%"}, {"frequency_cm-1": 136, "symmetry": "B2u", "allowed_in": "infrared", "gruneisen_parameter": 1.5, "slope_cm-1_per_GPa": 1.1, "kinetic_energy_and_motion": "O 59%, V 29%; stretches Sc–O"}, {"frequency_cm-1": 148, "symmetry": "B3g", "allowed_in": "Raman", "gruneisen_parameter": 1.3, "slope_cm-1_per_GPa": 1.0, "kinetic_energy_and_motion": "O 50%, Sc 50%; stretches Sc–O"}, {"frequency_cm-1": 154, "symmetry": "B1g", "allowed_in": "Raman", "gruneisen_parameter": 0.5, "slope_cm-1_per_GPa": 0.4, "kinetic_energy_and_motion": "O 72%, Sc 28%"}, {"frequency_cm-1": 174, "symmetry": "Ag", "allowed_in": "Raman", "gruneisen_parameter": 2.01, "slope_cm-1_per_GPa": 1.8, "kinetic_energy_and_motion": "Sc 77%, O 23%; stretches Sc–O"}, {"frequency_cm-1": 176, "symmetry": "B3u", "allowed_in": "infrared", "gruneisen_parameter": 1.29, "slope_cm-1_per_GPa": 1.2, "kinetic_energy_and_motion": "Sc 55%, V 28%, O 17%"}, {"frequency_cm-1": 181, "symmetry": "B2g", "allowed_in": "Raman", "gruneisen_parameter": -0.29, "slope_cm-1_per_GPa": -0.3, "kinetic_energy_and_motion": "Sc 84%, O 16%"}, {"frequency_cm-1": 198, "symmetry": "Ag", "allowed_in": "Raman", "gruneisen_parameter": 1.62, "slope_cm-1_per_GPa": 1.6, "kinetic_energy_and_motion": "O 59%, Sc 41%"}, {"frequency_cm-1": 202, "symmetry": "B1u", "allowed_in": "infrared", "gruneisen_parameter": 1.02, "slope_cm-1_per_GPa": 1.1, "kinetic_energy_and_motion": "Sc 52%, V 39%"}, {"frequency_cm-1": 221, "symmetry": "Au", "allowed_in": "neither Raman nor infrared", "gruneisen_parameter": 1.03, "slope_cm-1_per_GPa": 1.2, "kinetic_energy_and_motion": "Sc 53%, V 40%"}, {"frequency_cm-1": 226, "symmetry": "B2u", "allowed_in": "infrared", "gruneisen_parameter": 0.42, "slope_cm-1_per_GPa": 0.5, "kinetic_energy_and_motion": "V 54%, Sc 30%, O 16%"}, {"frequency_cm-1": 231, "symmetry": "B1u", "allowed_in": "infrared", "gruneisen_parameter": 1.04, "slope_cm-1_per_GPa": 1.2, "kinetic_energy_and_motion": "Sc 54%, O 36%; stretches Sc–O"}, {"frequency_cm-1": 246, "symmetry": "B3u", "allowed_in": "infrared", "gruneisen_parameter": 1.51, "slope_cm-1_per_GPa": 1.9, "kinetic_energy_and_motion": "Sc 35%, O 34%, V 31%"}, {"frequency_cm-1": 248, "symmetry": "Au", "allowed_in": "neither Raman nor infrared", "gruneisen_parameter": 0.6, "slope_cm-1_per_GPa": 0.8, "kinetic_energy_and_motion": "V 65%, Sc 19%, O 15%"}, {"frequency_cm-1": 270, "symmetry": "B3u", "allowed_in": "infrared", "gruneisen_parameter": 1.61, "slope_cm-1_per_GPa": 2.2, "kinetic_energy_and_motion": "V 64%, O 20%, Sc 17%"}, {"frequency_cm-1": 272, "symmetry": "Au", "allowed_in": "neither Raman nor infrared", "gruneisen_parameter": 0.39, "slope_cm-1_per_GPa": 0.5, "kinetic_energy_and_motion": "O 63%, V 34%"}, {"frequency_cm-1": 274, "symmetry": "B1g", "allowed_in": "Raman", "gruneisen_parameter": 1.4, "slope_cm-1_per_GPa": 2.0, "kinetic_energy_and_motion": "O 54%, Sc 46%; stretches Sc–O"}, {"frequency_cm-1": 294, "symmetry": "B2g", "allowed_in": "Raman", "gruneisen_parameter": 1.26, "slope_cm-1_per_GPa": 1.9, "kinetic_energy_and_motion": "Sc 78%, O 22%; stretches Sc–O"}, {"frequency_cm-1": 302, "symmetry": "B1u", "allowed_in": "infrared", "gruneisen_parameter": 2.18, "slope_cm-1_per_GPa": 3.4, "kinetic_energy_and_motion": "V 94%"}, {"frequency_cm-1": 316, "symmetry": "B3g", "allowed_in": "Raman", "gruneisen_parameter": 0.39, "slope_cm-1_per_GPa": 0.6, "kinetic_energy_and_motion": "Sc 50%, O 50%"}, {"frequency_cm-1": 328, "symmetry": "B2u", "allowed_in": "infrared", "gruneisen_parameter": 1.13, "slope_cm-1_per_GPa": 1.9, "kinetic_energy_and_motion": "V 75%, O 22%"}, {"frequency_cm-1": 335, "symmetry": "Ag", "allowed_in": "Raman", "gruneisen_parameter": 1.02, "slope_cm-1_per_GPa": 1.8, "kinetic_energy_and_motion": "O 78%, Sc 22%"}, {"frequency_cm-1": 335, "symmetry": "B1u", "allowed_in": "infrared", "gruneisen_parameter": 0.82, "slope_cm-1_per_GPa": 1.4, "kinetic_energy_and_motion": "O 50%, V 43%"}, {"frequency_cm-1": 340, "symmetry": "B3u", "allowed_in": "infrared", "gruneisen_parameter": 1.1, "slope_cm-1_per_GPa": 1.9, "kinetic_energy_and_motion": "O 66%, V 23%"}, {"frequency_cm-1": 350, "symmetry": "Ag", "allowed_in": "Raman", "gruneisen_parameter": 1.24, "slope_cm-1_per_GPa": 2.2, "kinetic_energy_and_motion": "Sc 53%, O 47%; stretches Sc–O"}, {"frequency_cm-1": 358, "symmetry": "Au", "allowed_in": "neither Raman nor infrared", "gruneisen_parameter": 1.01, "slope_cm-1_per_GPa": 1.8, "kinetic_energy_and_motion": "V 82%, O 17%"}, {"frequency_cm-1": 360, "symmetry": "B3u", "allowed_in": "infrared", "gruneisen_parameter": 1.8, "slope_cm-1_per_GPa": 3.3, "kinetic_energy_and_motion": "O 65%, V 30%"}, {"frequency_cm-1": 365, "symmetry": "B2g", "allowed_in": "Raman", "gruneisen_parameter": 0.66, "slope_cm-1_per_GPa": 1.2, "kinetic_energy_and_motion": "O 84%, Sc 16%; stretches Sc–O"}, {"frequency_cm-1": 382, "symmetry": "B2g", "allowed_in": "Raman", "gruneisen_parameter": null, "slope_cm-1_per_GPa": null, "kinetic_energy_and_motion": "O 84%, Sc 16%"}, {"frequency_cm-1": 392, "symmetry": "B2u", "allowed_in": "infrared", "gruneisen_parameter": 0.73, "slope_cm-1_per_GPa": 1.5, "kinetic_energy_and_motion": "V 60%, Sc 21%, O 19%"}, {"frequency_cm-1": 413, "symmetry": "B1g", "allowed_in": "Raman", "gruneisen_parameter": 1.94, "slope_cm-1_per_GPa": 4.1, "kinetic_energy_and_motion": "O 89%; stretches V–O and Sc–O"}, {"frequency_cm-1": 416, "symmetry": "B2u", "allowed_in": "infrared", "gruneisen_parameter": 1.79, "slope_cm-1_per_GPa": 3.8, "kinetic_energy_and_motion": "O 68%, V 29%; stretches V–O and Sc–O"}, {"frequency_cm-1": 417, "symmetry": "B1u", "allowed_in": "infrared", "gruneisen_parameter": 0.68, "slope_cm-1_per_GPa": 1.4, "kinetic_energy_and_motion": "O 82%"}, {"frequency_cm-1": 432, "symmetry": "Au", "allowed_in": "neither Raman nor infrared", "gruneisen_parameter": 1.54, "slope_cm-1_per_GPa": 3.4, "kinetic_energy_and_motion": "O 67%, V 29%; stretches V–O and Sc–O"}, {"frequency_cm-1": 441, "symmetry": "B3u", "allowed_in": "infrared", "gruneisen_parameter": 1.06, "slope_cm-1_per_GPa": 2.4, "kinetic_energy_and_motion": "V 45%, Sc 40%"}, {"frequency_cm-1": 443, "symmetry": "B3g", "allowed_in": "Raman", "gruneisen_parameter": null, "slope_cm-1_per_GPa": null, "kinetic_energy_and_motion": "O 100%; stretches V–O"}, {"frequency_cm-1": 445, "symmetry": "B1u", "allowed_in": "infrared", "gruneisen_parameter": 1.35, "slope_cm-1_per_GPa": 3.1, "kinetic_energy_and_motion": "V 43%, Sc 34%, O 23%"}, {"frequency_cm-1": 451, "symmetry": "Au", "allowed_in": "neither Raman nor infrared", "gruneisen_parameter": 3.62, "slope_cm-1_per_GPa": 8.3, "kinetic_energy_and_motion": "O 86%; stretches V–O"}, {"frequency_cm-1": 471, "symmetry": "B2u", "allowed_in": "infrared", "gruneisen_parameter": 2.93, "slope_cm-1_per_GPa": 7.1, "kinetic_energy_and_motion": "O 95%; stretches V–O"}, {"frequency_cm-1": 480, "symmetry": "B3g", "allowed_in": "Raman", "gruneisen_parameter": 0.9, "slope_cm-1_per_GPa": 2.2, "kinetic_energy_and_motion": "O 100%; stretches Sc–O"}, {"frequency_cm-1": 489, "symmetry": "Ag", "allowed_in": "Raman", "gruneisen_parameter": 1.62, "slope_cm-1_per_GPa": 4.1, "kinetic_energy_and_motion": "O 94%; stretches Sc–O"}, {"frequency_cm-1": 495, "symmetry": "Ag", "allowed_in": "Raman", "gruneisen_parameter": 0.83, "slope_cm-1_per_GPa": 2.1, "kinetic_energy_and_motion": "O 99%"}, {"frequency_cm-1": 496, "symmetry": "B1u", "allowed_in": "infrared", "gruneisen_parameter": 1.01, "slope_cm-1_per_GPa": 2.6, "kinetic_energy_and_motion": "O 74%, V 23%; stretches V–O"}, {"frequency_cm-1": 503, "symmetry": "B3u", "allowed_in": "infrared", "gruneisen_parameter": 1.64, "slope_cm-1_per_GPa": 4.2, "kinetic_energy_and_motion": "O 80%, V 15%; stretches Sc–O and V–O"}, {"frequency_cm-1": 505, "symmetry": "B2g", "allowed_in": "Raman", "gruneisen_parameter": 1.1, "slope_cm-1_per_GPa": 2.8, "kinetic_energy_and_motion": "O 96%; stretches Sc–O"}, {"frequency_cm-1": 530, "symmetry": "B2u", "allowed_in": "infrared", "gruneisen_parameter": 1.78, "slope_cm-1_per_GPa": 4.8, "kinetic_energy_and_motion": "O 87%; stretches V–O"}, {"frequency_cm-1": 543, "symmetry": "B1g", "allowed_in": "Raman", "gruneisen_parameter": 1.42, "slope_cm-1_per_GPa": 4.0, "kinetic_energy_and_motion": "O 100%; stretches V–O"}, {"frequency_cm-1": 550, "symmetry": "B3u", "allowed_in": "infrared", "gruneisen_parameter": 1.54, "slope_cm-1_per_GPa": 4.3, "kinetic_energy_and_motion": "O 93%; stretches V–O"}, {"frequency_cm-1": 573, "symmetry": "Ag", "allowed_in": "Raman", "gruneisen_parameter": 1.3, "slope_cm-1_per_GPa": 3.8, "kinetic_energy_and_motion": "O 99%; stretches V–O"}, {"frequency_cm-1": 580, "symmetry": "B3u", "allowed_in": "infrared", "gruneisen_parameter": 0.73, "slope_cm-1_per_GPa": 2.2, "kinetic_energy_and_motion": "O 78%, V 22%; stretches Sc–O and V–O"}, {"frequency_cm-1": 581, "symmetry": "B1u", "allowed_in": "infrared", "gruneisen_parameter": 1.1, "slope_cm-1_per_GPa": 3.3, "kinetic_energy_and_motion": "O 96%; stretches Sc–O"}, {"frequency_cm-1": 593, "symmetry": "Au", "allowed_in": "neither Raman nor infrared", "gruneisen_parameter": 1.33, "slope_cm-1_per_GPa": 4.0, "kinetic_energy_and_motion": "O 93%; stretches V–O"}, {"frequency_cm-1": 597, "symmetry": "B2g", "allowed_in": "Raman", "gruneisen_parameter": 0.9, "slope_cm-1_per_GPa": 2.7, "kinetic_energy_and_motion": "O 98%; stretches Sc–O"}, {"frequency_cm-1": 616, "symmetry": "B1g", "allowed_in": "Raman", "gruneisen_parameter": 1.45, "slope_cm-1_per_GPa": 4.5, "kinetic_energy_and_motion": "O 85%, Sc 15%; stretches V–O"}, {"frequency_cm-1": 619, "symmetry": "B1u", "allowed_in": "infrared", "gruneisen_parameter": 1.17, "slope_cm-1_per_GPa": 3.7, "kinetic_energy_and_motion": "O 94%; stretches V–O"}, {"frequency_cm-1": 676, "symmetry": "B3g", "allowed_in": "Raman", "gruneisen_parameter": 0.79, "slope_cm-1_per_GPa": 2.7, "kinetic_energy_and_motion": "O 100%; stretches V–O"}, {"frequency_cm-1": 685, "symmetry": "B2g", "allowed_in": "Raman", "gruneisen_parameter": 0.65, "slope_cm-1_per_GPa": 2.3, "kinetic_energy_and_motion": "O 100%; stretches V–O"}], "bulk_modulus_GPa": 195, "percent_change_of_axes_for_1_percent_of_volume": {"a": 0.18, "b": 0.57, "c": 0.25}}, "structure": {"cell": {"a": 5.336, "b": 7.692, "c": 5.035}, "sites": [["Sc", "4c", 0.0662, 0.25, 0.4787], ["V", "4a", 0, 0, 0], ["O", "4c", 0.43, 0.25, 0.6444], ["O", "8d", 0.1946, 0.5746, 0.6868]], "relaxed_in": "r²SCAN+U (U = 1 eV on V)", "starting_structure": "a calculated one from the Materials Project"}, "ground_state": {"method": "r²SCAN+U", "program": "dft", "energy_above_hull_meV_per_atom": 35, "magnetic_order": "antiferromagnetic"}, "notes_on_the_results": {"notes": ["The lines at 382 and 443 cm⁻¹ move too unevenly on the two sides to have a single slope. Squeezing and stretching give Grüneisen parameters of −0.43 and 0.03 at 382 cm⁻¹; 0.58 and 1.55 at 443 cm⁻¹. Any other figure for such a line is the mean of the two sides', and counts as no value.", "A separate calculation of its harmonic spectrum, by frozen waves, found no imaginary mode at its own wavevectors."]}, "run_times": {"this_property": ["r²SCAN+U relaxation in a fixed cell, 6 runs (20 atoms, 200 k-points, spin-polarised): from 36 s (2 steps) to 58 s (4 steps) on 16 vCPUs (AMD EPYC), summing to 4.8 min.", "r²SCAN+U finite-difference Γ-point phonons with their ground state, 3 runs (20 atoms, 96 k-points, spin-polarised): 10 to 25 min each on 16 vCPUs, summing to 51 min.", "Together these used 15 vCPU-hours."]}}